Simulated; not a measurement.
{"formula": "FrMnBr3", "space_group": "P6_3/mmc", "property": "relaxed structure and formation energy", "method": {"name": "r²SCAN+U+rVV10 (U = 1.7 eV on Mn)", "program": "dft", "known_error": "On oxides and halides with a U in our tests, it missed measured formation enthalpies by 0.03 eV per atom and volumes by 2% on average."}, "notes": ["DFT took every step of the relaxation. No distortion of lower symmetry was looked for, except any that an order of spins or orbitals brings, so the crystal may be unstable against one.", "The values with spin–orbit coupling rest on a further run, with no atom moved and the spins started along c. All the others leave it out.", "The hull is built from a list of measured and predicted phases of these elements, in the same method. Most of those were relaxed by a learned potential and then loosely by DFT, which in a few left the potential's cell as it was.", "The energies of the metals with a U, and of O₂, F₂ and Cl₂, each have a shift that is fitted to measured formation enthalpies.", "The formation energy is relative to bcc Fr (a calculated form, as the solid has never been made), Mn's fitted energy and solid Br₂.", "Nearly all the compounds of Fr from which the hull is built are copies of like elements' compounds, so a missing competing phase is likelier than usual.", "Francium has no stable isotope, so this crystal is radioactive.", "In our tests on five chlorides and bromides, the gap in r²SCAN with a U was up to 1.5 eV too narrow.", "With spin–orbit coupling a gap in r²SCAN+U+rVV10 is usually too narrow, so it needn't be nearer the real one than the gap without.", "r²SCAN+U+rVV10 can choose the wrong magnetic order, or give one to a crystal that really has none."], "structure": {"cell": {"a": 7.649, "c": 6.497}, "sites": [["Fr", "2c", "1/3", "2/3", 0.25], ["Mn", "2a", 0, 0, 0], ["Br", "6h", 0.8378, 0.6756, 0.25]], "relaxed_in": "r²SCAN+U+rVV10 (U = 1.7 eV on Mn)", "before_relaxation": {"source": "a guess, made by putting other elements into another crystal's structure, with its cell estimated from like compounds, by learned potentials and a fit to DFT's volumes", "space_group": "P6_3/mmc", "cell": {"a": 7.771, "c": 6.559}, "sites": [["Fr", "2c", "1/3", "2/3", 0.25], ["Mn", "2a", 0, 0, 0], ["Br", "6h", 0.8388, 0.6776, 0.25]]}}, "values": {"formation_energy_eV_per_atom": -1.623, "energy_above_hull_meV_per_atom": 0, "band_gap_eV": 4.09, "gap_is_direct": false, "least_direct_gap_eV": 4.1, "density_g_per_cm3": 5.22, "volume_Å3_per_atom": 32.92, "magnetic_order": "antiferromagnetic", "kind_of_order_is_decided_in_this_method": true, "net_moment_μB_per_formula_unit": 0.0, "formation_energy_with_spin_orbit_eV_per_atom": -1.619, "band_gap_with_spin_orbit_eV": 3.97, "dimensions_of_bonding": 3, "is_polar": false, "nearest_neighbours_Å": {"Mn–Br": 2.69, "Fr–Br": 3.82}, "neighbours": {"Fr": "12 Br (6 at 3.82 and 6 at 3.96 Å) [FrBr₁₂ anticuboctahedron]", "Mn": "6 Br at 2.69 Å [MnBr₆ octahedron]", "Br": "2 Mn at 2.69 Å (74° apart) and 4 Fr (2 at 3.82 and 2 at 3.96 Å)"}, "shortest_distances_of_other_pairs_Å": {"Mn–Mn": 3.25}, "lowest_mixture_of_other_formulas": [{"formula": "Fr3Mn2Br7", "space_group": "I4/mmm", "share_of_atoms": 0.72, "formation_energy_eV_per_atom": -1.663, "structure_is_by_analogy": true}, {"formula": "FrMn4Br9", "space_group": "I4_1/a", "share_of_atoms": 0.28, "formation_energy_eV_per_atom": -1.382, "structure_is_by_analogy": true}], "energy_above_that_mixture_meV_per_atom": -39}, "notes_on_the_results": {"notes": ["Through its 6 Br, Mn shares faces with 2 Mn. That count leaves out Fr.", "Another structure of this formula, one built by analogy with a form of CsMnCl₃, in space group R-3m, lies 8 meV per atom above the crystal.", "The relaxed crystal is itself among the listed phases, one built by analogy with a form of CsMnBr₃.", "Occupations of the d shells' natural orbitals, out of 1 for each spin, with U = 1.7 eV on Mn: Mn, majority 1.00 × 5 and minority 0.10 × 2, 0.03, 0.02 × 2.", "The band gap is indirect, from a point near k = (0.11, 0, 0.24) to Γ. At their nearest, the two edges' k-points lie 0.25 Å⁻¹ apart. The least direct gap lies at Γ. Here k is in the reciprocal axes of the conventional cell."]}, "run_times": {"relaxation_and_ground_state": ["r²SCAN+U+rVV10 single point, 8 runs (spin-polarised): from 28 s (10 atoms, 3×3×3 k-mesh, light settings) to 83 s (10 atoms, 150 k-points) on 4 vCPUs (Intel Xeon), summing to 6.0 min.", "r²SCAN+U+rVV10 single point, 4 runs (spin-polarised): from 16 s (20 atoms, 24 k-points, light settings) to 28 s (20 atoms, 32 k-points, light settings) on 16 vCPUs (Intel Xeon), summing to 91 s.", "r²SCAN+U+rVV10 relaxation (10 atoms, 36 k-points, spin-polarised, 5 steps): 57 s on 16 vCPUs (Intel Xeon).", "r²SCAN+U+rVV10 single point with band energies, 2 runs (10 atoms, 150 k-points, spin-polarised): 24 s (bands at 54 k-points) and 42 s (bands at 34 k-points) on 16 vCPUs (Intel Xeon).", "r²SCAN+U+rVV10 single point with band energies (10 atoms, 3×3×3 k-mesh, bands at 12 k-points, spin-polarised): 74 s on 4 vCPUs (Intel Xeon).", "r²SCAN+U+rVV10+SOC single point with band energies, 2 runs (10 atoms, 3×3×3 k-mesh): 2.1 min (bands at 12 k-points) and 6.8 min (with a search for the band edges over many further k-points) on 16 vCPUs (Intel Xeon).", "Together these used 3.8 vCPU-hours."]}}